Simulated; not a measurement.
{"formula": "CdGeAsP", "space_group": "I2_12_12_1", "property": "surface energy and band edges", "of": {"face": "(0 0 1)", "termination": "half a plane of As, with CdGe at 1.45 Å beneath it as cut"}, "method": {"name": "r²SCAN on a slab, with HSE06 for the band edges that are marked so", "program": "dft", "known_error": "In our tests on ten faces, ionisation energies were on average 0.4 eV off in HSE06 and 0.8 in r²SCAN, and up to 1.1 and 1.7 too low (MgO), and seven faces' affinities 0.3 and 0.4 eV off on average, and up to 0.9 and 1.2; the surface energy is untested."}, "notes": ["The cut leaves half of one plane on each side, and a face that ends in a whole plane can have very different values.", "The cut breaks 5.8 Cd–As (2.63 Å) and 5.8 Ge–As (2.43 Å) bonds per nm², for the two new faces together.", "The slab is bare and stoichiometric. A learned potential (PET-OMat) chose its cut and starting positions, from which r²SCAN relaxed it, with its middle held. A reconstruction may have been missed."], "caution": "Some of these results are doubtful; see the notes after them.", "values": {"surface_energy_J_per_m2": 0.69, "ionisation_energy_eV": 5.21, "electron_affinity_eV": 4.54, "ionisation_energy_hse06_eV": 5.41, "electron_affinity_hse06_eV": 4.36, "gap_at_face_eV": 0.67, "tensile_surface_stress_averaged_over_directions_N_per_m": 1.3, "outer_atoms_move_out_from_slab_middle_A": {"As": 0.13}}, "structure": {"cell": {"a": 5.821, "b": 5.907, "c": 11.077}, "sites": [["Cd", "4c", 0, 0.25, 0.1162], ["Ge", "4c", 0, 0.25, 0.622], ["As", "4a", 0.2748, 0, 0.25], ["P", "4b", 0.25, 0.5369, 0]], "relaxed_in": "r²SCAN", "starting_structure": "a calculated one from the Materials Project", "slab": {"atoms": 64, "thickness_A": 22.2, "surface_cell": {"a": 5.91, "b": 11.64, "gamma": 90.0}}}, "ground_state": {"method": "r²SCAN", "program": "dft", "energy_above_hull_meV_per_atom": 6, "magnetic_order": "none"}, "notes_on_the_results": {"notes": ["Relaxing forms new As–As bonds of 2.50 Å.", "It moves Ge atoms by up to 1.0 Å, so the values are of a face that has rearranged, and may no longer end as it was cut.", "Another cut of this face, which the learned potential puts about as low or lower, wasn't calculated to the end or failed a check.", "The remaining notes are on the crystal's structure and ground state.", "At its size, the gap in r²SCAN is typically 20 to 40% too narrow, by our tests, and can be under half the real one."]}, "run_times": {"this_property": ["The learned potential PET-OMat, first guess at the structure, which DFT may not use (8 atoms): 11 s on 4 vCPUs (Intel Xeon).", "The learned potential PET-OMat, screening and relaxations of candidate slabs, 4 runs (at most 128 atoms): from 55 s (1 face) to 5.6 min (14 faces) on 16 vCPUs, summing to 8.7 min.", "r²SCAN single point, 25 runs: from 20 s (16 atoms, 112 k-points) to 3.9 min (64 atoms, 48 k-points, cell with vacuum) on 16 vCPUs (AMD EPYC), summing to 30 min.", "r²SCAN single point, 4 runs: from 16 s (8 atoms, 175 k-points) to 45 s (16 atoms, 105 k-points) on 4 vCPUs (AMD EPYC), summing to 2.1 min.", "r²SCAN relaxation in a fixed cell, 8 runs (cell with vacuum): from 37 s (24 atoms, 16 k-points, 6 steps) to 3.4 min (64 atoms, 12 k-points, 8 steps) on 16 vCPUs (AMD EPYC), summing to 13 min.", "r²SCAN single point with band energies, 4 runs (cell with vacuum): from 1.7 min (40 atoms, 25 k-points, bands at 20 k-points) to 3.1 min (64 atoms, 15 k-points, bands at 17 k-points) on 16 vCPUs (AMD EPYC), summing to 9.9 min.", "r²SCAN single point with band energies, 2 runs (8 atoms, bands at 1 k-point): 8 s (75 k-points) and 11 s (5×5×5 k-mesh) on 4 vCPUs (AMD EPYC).", "HSE06 single point with band energies (8 atoms, 75 k-points, bands at 3 k-points): 33 s on 16 vCPUs (AMD EPYC).", "HSE06 single point, 3 runs (cell with vacuum): from 7.5 min (24 atoms, 9 k-points) to 93 min (48 atoms, 6 k-points) on 16 vCPUs (AMD EPYC), summing to 2.8 h.", "Together these used 61 vCPU-hours.", "These runs were for 6 cuts of its faces together."]}}